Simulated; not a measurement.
{"formula": "VSe2", "space_group": "C2/m", "property": "a calculation that gave no result", "of": "the optical frequencies, with the atoms that move in each", "method": {"name": "lattice dynamics at Γ, starting from the crystal as relaxed in r²SCAN0", "program": "our DFT code", "in_general": "The harmonic frequencies at the zone centre of the primitive cell are calculated in the ground state's own method and magnetic order, for a metal or an insulator. They leave out the longitudinal shift, anharmonicity and the rest of the zone, so they can't show that a crystal is stable. Against 15 or more crystals' measurements, r²SCAN's and HSE06's highest frequency was typically 2 or 3% off, more if soft. Our DFT code gives the force constants, or VASP the forces on displaced atoms, from which our own scripts take them. The scripts impose the crystal's symmetry and the acoustic sum rule, and find the modes."}, "notes": ["Its times may leave out other runs that it had begun."], "structure": {"cell": {"a": 6.199, "b": 3.355, "c": 6.465, "beta": 90.33}, "sites": [["V", "2a", 0, 0, 0], ["Se", "4i", 0.3306, 0, 0.2335]], "relaxed_in": "r²SCAN0", "starting_structure": "a calculated one from the Materials Project"}, "notes_on_the_results": {"notes": ["It was stopped before it finished."]}, "run_times": {"this_calculation": ["Our DFT code, r²SCAN0 finite-difference Γ-point phonons with their ground state, unfinished (6 atoms, 768 k-points, spin-polarised): 15 h on 32 vCPUs (Intel Xeon)."]}}